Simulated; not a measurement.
{"subject": "Si₃Ge with In on 1.04% of the Si sites (3.8×10²⁰ cm⁻³)", "series": ["Dopants on 1.04% of the Si sites of Si₃Ge (3.8×10²⁰ cm⁻³)", "In on Si in Si₃Ge"], "host": {"name": "Si₃Ge", "space_group": "P-4m2", "conventional_vectors_ang": {"a": [0.0, -3.886, 0.0], "b": [3.886, 0.0, 0.0], "c": [0.0, 0.0, 5.493]}, "about": "Its lattice was relaxed beforehand in our DFT code, with r²SCAN. It's an ordered model of an alloy whose real crystals are usually disordered.", "conduction_edge_at": "M", "valence_edge_at": "Γ"}, "cell": {"about": "One neutral dopant in a periodic cell with the undoped lattice, so the dopants form an ordered array, all of them substitutional, with no pairs, clusters or compensating defects. It doesn't show whether so much can be dissolved, or how much of it would be active in a real sample. In particular, one neutral dopant can't form a negative DX centre by taking another's electron.", "formula": "Ge32Si95In", "nearest_dopants_apart_ang": 15.5, "vectors_ang": [[7.771, 7.771, 10.985], [7.771, -7.771, -10.985], [-7.771, 7.771, -10.985]]}, "structure": {"method": "r²SCAN in VASP 6.6.1 (our patched build), on a k-mesh of 3×3×3, through Γ, with our own optimiser. PBEsol first relaxed 12 starts with no symmetry in a cell of 64 atoms: the dopant on each of the 2 distinct sites, and on the best one or two, with its neighbours moved out or in, with a bond broken in either of two ways, and shaken. r²SCAN then relaxed the lowest few there, each with the symmetry that it nearly had, and the best once more with no symmetry and a bond stretched. The lowest, and up to three others that might be lower at this concentration, were then relaxed in this cell. A form with less symmetry is taken only if it's lower by about 0.03 eV. In r²SCAN, a dopant whose valence differs from the replaced atom's began with a moment, and unless one is given lost it, or was lower without it. A hybrid's own relaxation, which wasn't run, might trap a carrier that this leaves free.", "site": "Si 2g, beside 2 Si and 2 Ge", "point_group": "mm2", "keeps_the_site's_symmetry": true, "dopant's_move_ang": 0.03, "bonds_ang": ["Si 2.514", "Si 2.514", "Ge 2.553", "Ge 2.553"], "the_replaced_atom's_bonds_ang": ["Si 2.362", "Si 2.362", "Ge 2.396", "Ge 2.396"], "atoms_near_the_dopant_ang": ["In 0.000 0.000 0.000", "Si 2.085 0.000 1.405", "Si -2.085 0.000 1.405", "Ge 0.000 -2.050 -1.522", "Ge 0.000 2.050 -1.522", "Si 1.970 -1.948 2.683", "Si -1.970 1.948 2.683", "Si 1.970 1.948 2.683", "Si -1.971 -1.948 2.683", "Si 0.000 3.903 -0.039", "Si 0.000 -3.903 -0.039", "Si 3.927 0.000 -0.018", "Si -3.927 0.000 -0.018", "Si -1.951 1.962 -2.856", "Si 1.951 -1.963 -2.856", "Si 1.951 1.962 -2.856", "Si -1.951 -1.962 -2.856"], "other_forms": [{"energy_over_it_eV": 0.18, "site": "Si 1c, beside 4 Si", "point_group": "-42m", "keeps_the_site's_symmetry": true, "dopant's_move_ang": 0.0, "bonds_ang": ["Si 2.516", "Si 2.516", "Si 2.516", "Si 2.516"]}], "notes": ["Another site or form lies close, and the other methods might prefer it."]}, "lattice_strain": {"method": "r²SCAN in VASP 6.6.1 (our patched build): the doped cell's stress, less the undoped cell's and corrected for the plane waves' cutoff and the forces left on its atoms, over the host's stiffness. This is the strain that would free the cell, to first order, averaged over the dopant's orientations. It includes the free carriers' own effect. The bands below are at the undoped lattice, and the gap's further change is the undoped host's under this strain, in r²SCAN.", "known_error": "Against measured lattices, for 17 dopants in Si, Ge, diamond, GaAs, GaSb and two oxides, the median error in the strain over the dopants' density was 0.25 Å³, or 9%, with every sign right, which passed our check. In those oxides, Nb's in SrTiO₃ was 1% too large, and Sn's in In₂O₃ 37% too small. It has no layered host.", "mean_linear_strain_percent": 0.151, "by_axis_percent": {"across c": 0.135, "along c": 0.183}, "linear_strain_over_the_dopants'_density_ang3": 4.0, "gap's_further_change_eV": 0.006}, "bands": {"method": "Each method is a self-consistent run in VASP 6.6.1 (our patched build) on the structure above, with a Gaussian smearing of 0.08 eV and no spin–orbit coupling. Our own script unfolds its orbitals by projecting them on the host's Bloch states. A doped cell's band edge is where most of the weight of the host's edge state has gone, so the dopant's own states may lie in the gap beyond it. Where the dopant splits degenerate states, an edge or valley is the mean of those that fold onto one k-point of the cell. Changes are from the same cell with no dopant, and an edge's own shift is against the mean potential at the cores of the host's atoms beyond the dopant's neighbours. A share on an atom is that of the weight within all the atoms' spheres. Carriers count as free where over half of their orbital (or 35%, if that gives a whole number of them) lies on the host's few states nearest the edge, or nearly all on its nearest dozen, and the edge itself holds some. Two filled orbitals that share one such state evenly count as one. The plane waves reach 330 eV, with the PAW files Ge_GW, In_d_GW and Si_GW. The undoped host's Fermi surface for that many carriers comes from fine k-meshes of its primitive cell, in the same method, at 0 K, and gives the rigid bands' values. The unfolded band's shift and slope at 4 pairs of k-points then give the values with the dopant, and those with the same carriers in a uniform background in its place. Those points lie away from the array's Bragg planes, on HSE06's surface for the nearest of 0.5, 1, 2 or 3 carriers in the cell. An ordered array also slows an orbital just by mixing in the host's states that it folds nearby, as a random alloy wouldn't. So the slope is divided by that which the same mixture of up to 14 of the nearest would have in the rigid bands. The Fermi level and the edges keep the array's repulsion between those states, except among nearly level ones, whose mean is taken. The optical mass is ne²/ε₀ωp², with ωp unscreened, so a measured plasma edge lies lower by about √ε∞. It has no enhancement by phonons. None of these functionals has the carriers' dynamical screening, which narrows a real doped crystal's gap, and only the hybrid has part of their exchange.", "known_error": "The masses missed our check against measured plasma energies: for 10 pairs of host and dopant, HSE06's median error was 32%, and the meta-GGAs' 19 to 34%. In HSE06, Mo in In₂O₃ got no mass, and counts as a miss. P in Ge was within 1%, Sn in In₂O₃ about 10% too light, C in GaAs 45% too heavy, and Nb in SrTiO₃ 65% too light. Two labs' masses for Al in ZnO themselves differ by a factor of 1.8. The rise of the absorption edge, or of the Fermi level over the valence edge, missed our check: for 10 donors in oxides and GaN, HSE06's was always above the measured one, by a median of 0.24 eV, or 82%, and the meta-GGAs' by 0.23 to 0.29 eV. It had the right order in 39 of the 41 pairs of one lab's samples that differ by over 0.05 eV. The gap's narrowing by carriers missed our check: for Si in β-Ga₂O₃ and Zn in GaAs, HSE06 gave only about 12% of that inferred from measurements, and the meta-GGAs about 5%. In our tests on F in ZnO and Al in Si, a cutoff of 620 eV with finer grids moved the meta-GGAs' change of gap, Fermi level and mass by at most 1%. For Al in 54 atoms of Si, a finer k-mesh moved HSE06's by 3%, 1% and under 1%. The array's shape matters. For 147 dopants in two shapes of cell, scaled to one concentration, r²SCAN's change of gap differed by a median of 0.012 eV (28% of it), and for one in ten by over 0.04 eV, or more than its own size. Between two shapes of cell, for 120 donors and acceptors in r²SCAN, the dopant's effect on the Fermi level differed by a median of 0.006 eV (2% of its depth), and for one in ten by over 0.04 eV (9%). Its effect on the mass differed by under 4% of the mass for nine in ten.", "r²SCAN, a meta-GGA": {"k_mesh": "4×4×4, shifted off Γ", "spin": "It was run without spin.", "outcome": "Each dopant gives 1 free hole to the host's valence band, or 3.8×10²⁰ cm⁻³.", "undoped_gap_eV": 0.553, "gap_change_eV": -0.104, "conduction_edge": {"shift_eV": 0.021, "weight_kept_percent": 99, "on_the_dopant_percent": 0.5}, "valence_edge": {"shift_eV": 0.125, "weight_kept_percent": 83, "on_the_dopant_percent": 5.8, "split_between": [{"shift_eV": -0.376, "weight_percent": 9}, {"shift_eV": 0.104, "weight_percent": 43}, {"shift_eV": 0.148, "weight_percent": 40}]}, "next_valleys": [{"band": "conduction", "at": "0.33 of the way from Γ to Z", "from_the_edge_when_undoped_eV": 0.189, "change_eV": 0.004}], "free_holes": {"with_the_dopant": {"fermi_level_below_the_valence_edge_eV": 0.168, "fermi_level_below_the_conduction_edge_eV": 0.617, "optical_mass_in_electron_masses": 0.347, "unscreened_plasma_energy_eV": 1.22}, "undoped_in_a_uniform_background": {"gap_change_eV": 0.008, "fermi_level_below_the_valence_edge_eV": 0.187, "optical_mass_in_electron_masses": 0.319, "unscreened_plasma_energy_eV": 1.28}, "undoped_with_rigid_bands": {"fermi_level_below_the_valence_edge_eV": 0.187, "optical_mass_in_electron_masses": 0.318, "optical_mass_by_axis": {"across c": 0.319, "along c": 0.317}, "unscreened_plasma_energy_eV": 1.28, "states_at_the_fermi_level_per_eV_cm3": 3.4e+21}, "rigid_bands'_change_with_spin_orbit_coupling": {"fermi_level's_depth_eV": 0.036, "optical_mass_percent": 9}}, "band_at_the_fermi_surface": {"slope_over_the_undoped_band's": 0.92, "at_each_pair_of_k_points": [0.92, 0.92, 0.92, 0.91], "with_only_the_seven_nearest_put_down_to_the_array": 0.92, "with_the_array's_own_slowing": 0.82, "weight_kept_percent": 74, "on_the_dopant_percent": 7.1, "mostly_in_its_shell": "p", "on_the_replaced_atom_when_undoped_percent": 0.7}}, "TASK, a meta-GGA made for band gaps": {"k_mesh": "4×4×4, shifted off Γ", "spin": "It was run without spin.", "outcome": "Each dopant gives 1 free hole to the host's valence band, or 3.8×10²⁰ cm⁻³.", "undoped_gap_eV": 0.757, "gap_change_eV": -0.109, "conduction_edge": {"shift_eV": 0.023, "weight_kept_percent": 98, "on_the_dopant_percent": 0.4}, "valence_edge": {"shift_eV": 0.132, "weight_kept_percent": 85, "on_the_dopant_percent": 5.4, "split_between": [{"shift_eV": -0.436, "weight_percent": 9}, {"shift_eV": 0.11, "weight_percent": 44}, {"shift_eV": 0.157, "weight_percent": 41}]}, "next_valleys": [{"band": "conduction", "at": "0.33 of the way from Γ to Z", "from_the_edge_when_undoped_eV": 0.254, "change_eV": 0.003}], "free_holes": {"with_the_dopant": {"fermi_level_below_the_valence_edge_eV": 0.186, "fermi_level_below_the_conduction_edge_eV": 0.834, "optical_mass_in_electron_masses": 0.317, "unscreened_plasma_energy_eV": 1.28}, "undoped_in_a_uniform_background": {"gap_change_eV": 0.008, "fermi_level_below_the_valence_edge_eV": 0.209, "optical_mass_in_electron_masses": 0.29, "unscreened_plasma_energy_eV": 1.34}, "undoped_with_rigid_bands": {"fermi_level_below_the_valence_edge_eV": 0.209, "optical_mass_in_electron_masses": 0.29, "optical_mass_by_axis": {"across c": 0.291, "along c": 0.289}, "unscreened_plasma_energy_eV": 1.34, "states_at_the_fermi_level_per_eV_cm3": 3e+21}}, "band_at_the_fermi_surface": {"slope_over_the_undoped_band's": 0.91, "at_each_pair_of_k_points": [0.91, 0.92, 0.93, 0.9], "with_only_the_seven_nearest_put_down_to_the_array": 0.91, "with_the_array's_own_slowing": 0.82, "weight_kept_percent": 75, "on_the_dopant_percent": 6.8, "mostly_in_its_shell": "p", "on_the_replaced_atom_when_undoped_percent": 0.7}}, "LAK, a meta-GGA made for gaps and bonding": {"k_mesh": "4×4×4, shifted off Γ", "spin": "It was run without spin.", "outcome": "Each dopant gives 1 free hole to the host's valence band, or 3.8×10²⁰ cm⁻³.", "undoped_gap_eV": 0.928, "gap_change_eV": -0.125, "conduction_edge": {"shift_eV": 0.02, "weight_kept_percent": 98, "on_the_dopant_percent": 0.5}, "valence_edge": {"shift_eV": 0.145, "weight_kept_percent": 79, "on_the_dopant_percent": 6.9, "split_between": [{"shift_eV": -0.425, "weight_percent": 7}, {"shift_eV": -0.332, "weight_percent": 12}, {"shift_eV": 0.116, "weight_percent": 42}, {"shift_eV": 0.177, "weight_percent": 37}]}, "next_valleys": [{"band": "conduction", "at": "0.33 of the way from Γ to Z", "from_the_edge_when_undoped_eV": 0.156, "change_eV": 0.005}], "free_holes": {"with_the_dopant": {"fermi_level_below_the_valence_edge_eV": 0.153, "fermi_level_below_the_conduction_edge_eV": 0.957, "optical_mass_in_electron_masses": 0.379, "unscreened_plasma_energy_eV": 1.17}, "undoped_in_a_uniform_background": {"gap_change_eV": 0.007, "fermi_level_below_the_valence_edge_eV": 0.182, "optical_mass_in_electron_masses": 0.335, "unscreened_plasma_energy_eV": 1.25}, "undoped_with_rigid_bands": {"fermi_level_below_the_valence_edge_eV": 0.182, "optical_mass_in_electron_masses": 0.334, "optical_mass_by_axis": {"across c": 0.335, "along c": 0.333}, "unscreened_plasma_energy_eV": 1.25, "states_at_the_fermi_level_per_eV_cm3": 3.4e+21}}, "band_at_the_fermi_surface": {"slope_over_the_undoped_band's": 0.88, "at_each_pair_of_k_points": [0.88, 0.89, 0.89, 0.87], "with_only_the_seven_nearest_put_down_to_the_array": 0.89, "with_the_array's_own_slowing": 0.76, "weight_kept_percent": 67, "on_the_dopant_percent": 8.7, "mostly_in_its_shell": "p", "on_the_replaced_atom_when_undoped_percent": 0.7}, "notes": ["The mass with the dopant is rough, and may change much with the cell, since the band keeps only 67% of its weight at the sampled k-points."]}, "no_result": {"HSE06": "It wasn't run in this cell."}, "agreement": "The methods agree on the number of free carriers. At the undoped lattice the gap narrows in r²SCAN, TASK and LAK. Against the rigid bands', the optical mass rises in r²SCAN, TASK and LAK."}, "run_times": ["PBEsol relaxation of a doped cell in VASP, 12 runs (64 atoms): 176 to 537 s each on 8 vCPUs (AMD EPYC, Intel Xeon).", "r²SCAN relaxation of a doped cell in VASP, 4 runs (64 to 128 atoms): 650 to 1,940 s each on 32 vCPUs (AMD EPYC, Intel Xeon).", "r²SCAN relaxation of a doped cell in VASP (64 atoms): 472 s on 16 vCPUs (AMD EPYC).", "r²SCAN bands of the doped cell in VASP (128 atoms): 3,505 s on 32 vCPUs (AMD EPYC).", "r²SCAN stress of the doped cell in VASP (128 atoms): 3,024 s on 32 vCPUs (Intel Xeon).", "r²SCAN stress of the undoped cell in VASP (128 atoms): 2,917 s on 32 vCPUs (AMD EPYC).", "r²SCAN bands of the undoped cell in VASP (128 atoms): 1,319 s on 32 vCPUs (AMD EPYC).", "r²SCAN bands of the undoped cell with carriers in a uniform background in VASP (128 atoms): 1,868 s on 32 vCPUs (AMD EPYC).", "TASK bands of the doped cell in VASP (128 atoms): 2,380 s on 32 vCPUs (AMD EPYC).", "TASK bands of the undoped cell in VASP (128 atoms): 1,577 s on 32 vCPUs (AMD EPYC).", "TASK bands of the undoped cell with carriers in a uniform background in VASP (128 atoms): 1,744 s on 32 vCPUs (AMD EPYC).", "LAK bands of the doped cell in VASP (128 atoms): 2,036 s on 32 vCPUs (Intel Xeon).", "LAK bands of the undoped cell in VASP (128 atoms): 1,710 s on 32 vCPUs (AMD EPYC).", "LAK bands of the undoped cell with carriers in a uniform background in VASP (128 atoms): 1,680 s on 32 vCPUs (Intel Xeon)."]}